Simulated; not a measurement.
{"formula": "Mg2InNbO6", "space_group": "R3", "property": "second-order optical susceptibility", "method": {"name": "r²SCAN perturbation theory to third order, for the electrons at low frequency with the ions held", "program": "The DFT code, with our own scripts for the figures over directions", "known_error": "In our tests on 17 crystals with gaps over 1.5 eV in r²SCAN, a main entry was typically 15% from the one measured with infrared light and at worst 3 times it, in NaNO₂, and small entries were far rougher."}, "notes": ["The response has local fields but no excitons, and keeps r²SCAN's own gap, which is about 4.1 eV on its k-mesh, though a mesh can miss the band edges.", "d is half of χ⁽²⁾, in Voigt's notation with x along a and z along c. Symmetry, and Kleinman's at low frequency, gives the entries that aren't listed, and all change sign in the inverted crystal.", "A powder's d is Kurtz and Perry's root mean square over orientations, which ignores phase matching. The largest d is a size, without its sign.", "Miller's ratio is the powder's d over the cube of the mean linear susceptibility.", "The remaining notes are on the crystal's structure and ground state.", "In a wide-gap oxide of Ti, V, Nb, Ta, Mo or W, the gap in r²SCAN is typically 0 to 15% below the measured edge of absorption, by our tests."], "values": {"powder_d_pm_per_V": 3.44, "largest_d_with_pump_and_harmonic_polarised_alike_pm_per_V": 6.14, "light_polarised_for_that_d": "along c", "d_pm_per_V": {"d33": -6.14, "d22": 1.38, "d31": -1.33, "d11": 0.9}, "refractive_indices_for_light_polarised": {"across c": 2.056, "along c": 2.023}, "miller_ratio_pm_per_V": 0.107}, "structure": {"cell": {"a": 5.243, "c": 14.12}, "sites": [["Mg", "3a", 0, 0, 0], ["Mg", "3a", 0, 0, 0.4976], ["In", "3a", 0, 0, 0.7128], ["Nb", "3a", 0, 0, 0.207], ["O", "9b", 0.01, 0.7148, 0.1064], ["O", "9b", 0.0275, 0.3426, 0.2678]], "relaxed_in": "r²SCAN", "starting_structure": "a calculated one from the Alexandria database"}, "ground_state": {"method": "r²SCAN", "program": "dft", "energy_above_hull_meV_per_atom": 26, "magnetic_order": "none"}, "run_times": {"this_property": ["r²SCAN DFPT Raman tensors and χ⁽²⁾ with their ground state (10 atoms, 3×3×3 k-mesh, 5×5×5 k-mesh for the density and further k-points of its own for the field's response): 40 s on 16 vCPUs (AMD EPYC)."]}}